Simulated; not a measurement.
{"formula": "Y5Zn2Ga", "space_group": "I4/mcm", "property": "Bader charges", "method": {"name": "r²SCAN, with Bader's analysis of an all-electron density by linearised augmented plane waves (LAPW), on the structure that was relaxed by PAW", "program": "The DFT code, after a first analysis in the DFT code", "known_error": "LAPW is used since a first analysis by PAW showed a very flat density between the atoms. There a small change of the density can create, remove or multiply the electrons outside the atoms, and the DFT code warns that even a small error or strain can change an atom's charge by over 1 e. We give no figure for LAPW's own error, and these values are for one functional, one volume and one k-mesh, and for its default basis. A larger basis can still change or remove a faint maximum."}, "notes": ["Sites are numbered by element in the order of the structure's list, and are given only where an element's atoms differ by 0.05 e or more.", "A Bader charge is not an oxidation state: in a salt it's usually smaller, and in an alloy it also counts how the atoms share the space.", "Our own script averages the atoms' charges, and gives any maximum of the density on a bond between two like atoms of a non-metal or metalloid to those atoms.", "Electrons between the atoms, as in an electride, count as an atom's unless the density has a maximum there."], "caution": "The crystal's structure or ground state is in some doubt; see the notes after the results.", "values": {"mean_charges_e": {"Y": 1.3, "Zn": -1.9, "Ga": -2.69}, "charges_of_unlike_sites_e": {"Y1": 1.24, "Y2": 1.32}, "mean_basin_volumes_Å3": {"Y": 20.4, "Zn": 31.0, "Ga": 41.3}, "electrons_outside_the_atoms_per_formula_unit": 0.03}, "structure": {"cell": {"a": 7.414, "c": 14.965}, "sites": [["Y", "4c", 0, 0, 0], ["Y", "16l", 0.1695, 0.6695, 0.15], ["Zn", "8h", 0.3806, 0.8806, 0], ["Ga", "4a", 0, 0, 0.25]], "relaxed_in": "r²SCAN", "starting_structure": "a calculated one from the Alexandria database"}, "ground_state": {"method": "r²SCAN", "program": "dft", "energy_above_hull_meV_per_atom": 30, "magnetic_order": "ferromagnetic", "kind_of_order_is_decided_in_this_method": false}, "notes_on_the_results": {"notes": ["The density has maxima away from the nuclei, whose 0.03 electrons per formula unit belong to no atom.", "Those maxima are faint: on the way to a nearby nucleus the density falls by at most 0.15%. The charges of a formula unit's atoms add up to the electrons outside the atoms, and so depend on them too.", "A run by PAW on the same build, with a cutoff of 700 eV, has 0.04 electrons per formula unit outside the atoms, and the same charges within 0.01 e.", "The LAPW run was spin-polarised, and its cell of 16 atoms ended with an absolute magnetisation of 1.17 μB, for the first analysis's 1.13. Its warning lost_moment compares with the moments that it began with.", "The remaining notes are on the crystal's structure and ground state.", "DFT often gives a metal weak moments that the real one lacks, so this one's may not be real."]}, "run_times": {"this_property": ["r²SCAN single point with Bader charges (16 atoms, 245 k-points, spin-polarised): 57 s on 16 vCPUs (AMD EPYC).", "r²SCAN all-electron LAPW single point with Bader charges (16 atoms, 245 k-points, spin-polarised): 11 min on 16 vCPUs (Intel Xeon).", "r²SCAN single point with Bader charges (16 atoms, 245 k-points, spin-polarised, 700 eV cutoff): 91 s on 16 vCPUs (Intel Xeon).", "Together these used 3.7 vCPU-hours."]}}